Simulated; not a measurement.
{"formula": "BaZrSe3", "space_group": "P6_3/mmc", "property": "Seebeck coefficient against doping and temperature", "of": {"carriers": "holes"}, "method": {"name": "Boltzmann equation at a constant relaxation time, on r²SCAN's bands with spin–orbit coupling and without rVV10", "program": "The DFT code and BoltzTraP2 26.3.1", "known_error": "In our tests on six undoped semimetals at 300 K, it had the wrong sign in four, and missed the measured coefficients by 9 to 177 μV/K. In later tests with the DFT code on ScAs and WSi₂, whose bands overlap by over 1 eV, it had the right signs, and missed their small coefficients by up to 7 μV/K. In our tests on 18 doped crystals with gaps under 1 eV in r²SCAN, it missed 76 measured coefficients by 24 μV/K in the median, and nine in ten by under 100."}, "notes": ["BoltzTraP2 interpolated the bands from 139 k-points that symmetry leaves distinct, and misses further points near the edges by about 3 meV.", "Each mass is that of one parabolic band with as many holes and the same conductivity or Seebeck coefficient. Those are of the holes alone, and count the undoped crystal's own among them.", "The values without an axis are for grains of all orientations side by side.", "While one sign of carrier conducts, the coefficient depends on how the relaxation time changes with energy, and not on its length. The second set of values has scattering in proportion to the density of states, which in doped crystals missed measurements by more, nearly always falling short, and sometimes had the wrong sign.", "Doping only moves the Fermi level in the static crystal's bands, which is crude at 10²¹ per cm³. Phonon drag and polarons are left out, and whether the crystal can be so doped or so heated isn't calculated.", "The remaining notes are on the crystal's structure and ground state.", "A real form can lie above another if it is made at high pressure or temperature. DFT can also misrank two forms, as r²SCAN puts rutile above anatase, and hcp Co above bcc."], "caution": "Some of these results are doubtful; see the notes after them.", "values": {"net_doping_per_cm3": [1e+18, 1e+19, 1e+20, 1e+21], "seebeck_coefficient_microvolt_per_K": {"300 K": [34, 90, 131, 59], "600 K": [6, 22, 136, 121], "900 K": [5, 12, 79, 155]}, "seebeck_coefficient_with_scattering_by_density_of_states_microvolt_per_K": {"300 K": [1, 13, 32, 8], "600 K": [-41, -35, 10, 41], "900 K": [-59, -57, -33, 56]}, "seebeck_coefficient_by_axis_microvolt_per_K": {"a": {"300 K": [89, 127, 127, 58], "600 K": [103, 115, 174, 121], "900 K": [132, 137, 174, 158]}, "c": {"300 K": [-177, -106, 167, 61], "600 K": [-177, -167, -12, 118], "900 K": [-169, -166, -119, 140]}}, "conductivity_over_relaxation_time_1e18_per_ohm_m_s": {"300 K": [1.2, 1.4, 4.5, 31], "600 K": [4.3, 4.3, 5.5, 31], "900 K": [9.0, 9.0, 9.4, 31]}, "conductivity_over_relaxation_time_by_axis_1e18_per_ohm_m_s": {"a": {"300 K": [1.5, 1.7, 5.9, 39], "600 K": [4.2, 4.3, 6.6, 39], "900 K": [7.8, 8.0, 9.6, 39]}, "c": {"300 K": [0.76, 0.64, 1.6, 16], "600 K": [4.4, 4.2, 3.4, 15], "900 K": [11, 11, 9.1, 16]}}, "undoped_seebeck_coefficient_microvolt_per_K": {"300 K": 26, "600 K": 4, "900 K": 4}, "undoped_seebeck_coefficient_with_scattering_by_density_of_states_microvolt_per_K": {"300 K": -1, "600 K": -41, "900 K": -59}, "undoped_seebeck_coefficient_by_axis_microvolt_per_K": {"a": {"300 K": 83, "600 K": 102, "900 K": 132}, "c": {"300 K": -183, "600 K": -178, "900 K": -169}}, "undoped_conductivity_over_relaxation_time_1e18_per_ohm_m_s": {"300 K": 1.2, "600 K": 4.3, "900 K": 9.0}, "undoped_conductivity_over_relaxation_time_by_axis_1e18_per_ohm_m_s": {"a": {"300 K": 1.5, "600 K": 4.2, "900 K": 7.8}, "c": {"300 K": 0.78, "600 K": 4.5, "900 K": 11}}, "undoped_carriers_of_each_sign_per_cm3": {"300 K": 1.2e+19, "600 K": 5e+19, "900 K": 1.2e+20}, "fermi_level_below_the_valence_band_top_eV": {"300 K": [0.0, 0.01, 0.07, 0.24], "600 K": [-0.01, -0.01, 0.04, 0.22], "900 K": [-0.03, -0.03, 0.01, 0.19]}, "conductivity_mass_in_electron_masses": {"300 K": [0.49, 0.51, 0.64, 0.91], "600 K": [0.71, 0.71, 0.75, 0.9], "900 K": [0.82, 0.82, 0.84, 0.92]}, "seebeck_mass_in_electron_masses": {"300 K": [0.86, 0.88, 1.2, 2.0], "600 K": [1.4, 1.4, 1.5, 2.3], "900 K": [1.9, 1.9, 1.9, 2.3]}, "highest_power_factor_over_relaxation_time_1e10_W_per_m_K2_s": {"300 K": 11, "600 K": 46, "900 K": 76}, "doping_at_that_power_factor_per_cm3": {"300 K": 1e+21, "600 K": 1e+21, "900 K": 1e+21}, "seebeck_coefficient_at_that_power_factor_microvolt_per_K": {"300 K": 59, "600 K": 121, "900 K": 155}, "with_a_coefficient_of_at_least_100_microvolt_per_K": {"highest_power_factor_over_relaxation_time_1e10_W_per_m_K2_s": {"300 K": 9.6}, "doping_at_that_power_factor_per_cm3": {"300 K": 3e+20}, "seebeck_coefficient_at_that_power_factor_microvolt_per_K": {"300 K": 100}}, "gap_of_these_bands_eV": 0.0}, "structure": {"cell": {"a": 7.161, "c": 6.389}, "sites": [["Ba", "2c", "1/3", "2/3", 0.25], ["Zr", "2a", 0, 0, 0], ["Se", "6h", 0.8268, 0.6536, 0.25]], "relaxed_in": "r²SCAN+rVV10", "starting_structure": "a calculated one from the Materials Project"}, "ground_state": {"method": "r²SCAN+rVV10", "program": "dft", "energy_above_hull_meV_per_atom": 76, "magnetic_order": "none"}, "notes_on_the_results": {"notes": ["The undoped crystal's own electrons and holes change the coefficient by 10 μV/K or more up to 10¹⁹ per cm³ at 300 K, up to 10²⁰ at 600 K and up to 10²⁰ at 900 K, and the second set's often at heavier doping and lower temperature too. Those values hang on the gap, and on giving electrons and holes the same relaxation time. r²SCAN can close a real gap. HSE06 gives these bands a gap of 0.02 eV.", "The bands have next to no gap or overlap, against a gap or overlap of under 0.05 eV without spin–orbit coupling. A narrow gap or an overlap can change much with the method, and these results with it.", "Within 0.3 eV of their top, the valence bands have maxima at Γ (one valley), at a point near k = (0, 0, 0.13) (2 valleys, 0.08 eV lower) and at a point near k = (0, 0, 0.1) (2 valleys, 0.26 eV lower). Here k is in the reciprocal axes of the conventional cell. Valleys with a barrier of under 15 meV between them count as one.", "If the real crystal has a gap, even HSE06 may leave it too narrow or closed, since the structure was relaxed without one, which can move the bonds that set it.", "The undoped values hang on the gap, and the coefficient above all on the assumption that electrons and holes have the same relaxation time. At 300, 600 and 900 K the two sets disagree even in its sign, so the bands alone don't settle it.", "The highest power factor is sought among the dopings of 10¹⁷ to 10²¹ per cm³ that give the coefficient the carriers' own sign, and leave the Fermi level within 0.5 eV of the gap. At 300, 600 and 900 K it is still rising at one of those limits. At 300 K its coefficient is under 100 μV/K in size, so the carriers' own conduction of heat would leave a poor thermoelectric.", "The remaining notes are on the crystal's structure and ground state.", "The crystal lies 76 meV per atom above another structure of this formula, one from the Materials Project in space group Pnma.", "The ground state's bands, in r²SCAN+rVV10, touch or overlap only slightly, and that functional can close a real gap."]}, "run_times": {"this_property": ["r²SCAN single point, 3 runs (10 atoms): from 11 s (4×4×4 k-mesh) to 20 s (392 k-points) on 4 vCPUs (AMD EPYC), summing to 46 s.", "r²SCAN single point with band energies, 2 runs (10 atoms, 6×6×6 k-mesh): 12 s (bands at 93 k-points) and 14 s (bands at 224 k-points) on 16 vCPUs (AMD EPYC).", "r²SCAN single point with band energies, 2 runs (10 atoms, 6×6×6 k-mesh): 18 s (bands at 17 k-points) and 19 s (bands at 6 k-points) on 4 vCPUs (AMD EPYC).", "r²SCAN+SOC single point with band energies, 4 runs (10 atoms, 252 k-points): from 18 s (bands at 5 k-points) to 40 s (bands at 78 k-points) on 16 vCPUs (AMD EPYC), summing to 1.9 min.", "BoltzTraP2, band interpolation and Boltzmann transport (10 atoms, 7 bands, 139 irreducible k-points): 8 s on 4 vCPUs (AMD EPYC).", "BoltzTraP2, band interpolation and search for valleys (10 atoms, 7 bands, 139 irreducible k-points): 8 s on 4 vCPUs (AMD EPYC).", "Together these used 44 vCPU-minutes."]}}